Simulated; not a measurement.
{"formula": "Tb2OSeF2", "space_group": "P6_3/m", "property": "phonon spectrum", "method": {"name": "harmonic phonons by finite displacements in r²SCAN", "program": "Our DFT code for the forces and phonopy 4.13 for the interpolation, with our own scripts for the force constants and sums", "known_error": "In our tests of r²SCAN on insulators without moments, the highest optical frequency at Γ, without any longitudinal shift, was typically 1.3% from the measured one (91 crystals) and the entropy at 298 K 1.2% (62), with nine in ten within about 6 and 4%, but one soft polar mode was 30% too low."}, "notes": ["The force constants are from frozen waves at 6 distinct wavevectors, on a superlattice that is at least 14 Å across.", "The LO–TO splitting is from Born charges and ε∞ found by perturbation theory in our DFT code with r²SCAN.", "The sums over the modes are given whether or not the crystal survives to each temperature, and leave out anharmonicity and thermal expansion.", "The sums also lack the part of the 4f electrons that are held in the core.", "An instability between the calculated wavevectors could be missed, as could a weak one to a uniform strain.", "The Debye temperature is that of a Debye spectrum with the same mean frequency, and can lie far from the usual one, which rests on the sound waves.", "The dispersion's lines are in the reciprocal axes of the conventional cell, and run from Γ up to the wave that doubles the primitive cell. A point with * is interpolated, which is least sure for the lowest branches, and can make a real mode imaginary. At ζ = 0 the longitudinal modes have their shift for that direction. Only the lowest and the highest modes are listed, and … stands for the rest.", "Our tests of these vibrations against measurement had no crystal with a partly filled 4f shell in the core.", "The remaining notes are on the crystal's structure and ground state.", "Tb is calculated as trivalent, with its 4f electrons held in the core, so their moment and levels are left out. Its PAW file is pslibrary's, regenerated with an added f projector that was set by agreement with VASP.", "Tb's filled 4f level can really lie above the anions' bands, and narrow the gap greatly.", "The gap in r²SCAN is usually too narrow, unless a real 4f level lies inside it."], "structure": {"cell": {"a": 13.37, "c": 3.74}, "sites": [["Tb", "6h", 0.0553, 0.2887, 0.25], ["Tb", "6h", 0.1171, 0.603, 0.25], ["O", "6h", 0.4267, 0.0144, 0.25], ["Se", "6h", 0.487, 0.2811, 0.25], ["F", "6h", 0.0664, 0.7521, 0.25], ["F", "6h", 0.2076, 0.1062, 0.25]], "relaxed_in": "r²SCAN", "starting_structure": "a calculated one from the Materials Project"}, "values": {"has_imaginary_modes": false, "highest_frequency_cm-1": 546, "optical_frequencies_at_gamma_cm-1": [58, 63, 63, 72, 72, 72, 72, 75, 75, 75, 89, 90, 101, 104, 104, 104, 108, 108, 108, 110, 110, 118, 119, 119, 122, 122, 125, 128, 128, 132, 132, 133, 136, 138, 138, 148, 148, 160, 161, 161, 161, 164, 164, 167, 171, 179, 179, 180, 182, 192, 192, 205, 223, 223, 230, 234, 234, 239, 239, 244, 244, 244, 247, 247, 264, 264, 272, 272, 307, 308, 318, 318, 329, 335, 335, 338, 344, 344, 348, 348, 352, 353, 369, 369, 387, 387, 397, 415, 415, 416, 419, 427, 427, 450, 450, 450, 452, 452, 453, 489, 489, 502, 502, 507, 546], "frequencies_at_zone_boundary_cm-1": {"M": [32, 36, 39, 39, 53, 54, 56, 66, 76, 76, 78, 87, 90, 92, 92, 95, 96, 97, 101, 105, 105, 107, 108, 108, 110, 115, 124, 125, 126, 128, 129, 131, 134, 135, 135, 136, 140, 141, 149, 151, 160, 162, 162, 166, 167, 169, 171, 174, 174, 176, 182, 188, 190, 191, 208, 219, 224, 230, 233, 234, 240, 240, 243, 244, 247, 249, 263, 263, 267, 272, 295, 307, 310, 317, 329, 333, 334, 336, 340, 342, 344, 349, 350, 350, 353, 368, 370, 388, 389, 394, 415, 415, 416, 420, 420, 427, 450, 452, 452, 453, 467, 474, 486, 501, 502, 503, 539, 545], "L": [93, 93, 96, 96, 98, 98, 102, 102, 105, 105, 106, 106, 112, 112, 112, 112, 114, 114, 117, 117, 118, 118, 121, 121, 122, 122, 128, 128, 146, 146, 156, 156, 158, 158, 159, 159, 161, 161, 162, 162, 166, 166, 171, 171, 174, 174, 176, 176, 188, 188, 189, 189, 199, 199, 202, 202, 211, 211, 214, 214, 230, 230, 233, 233, 236, 236, 249, 249, 250, 250, 255, 255, 314, 314, 316, 316, 318, 318, 332, 332, 337, 337, 344, 344, 365, 365, 374, 374, 378, 378, 408, 408, 408, 408, 413, 413, 438, 438, 446, 446, 450, 450, 511, 511, 516, 516, 516, 516], "A": [94, 94, 94, 94, 99, 99, 103, 103, 103, 103, 105, 105, 112, 112, 112, 112, 116, 116, 116, 116, 116, 116, 123, 123, 123, 123, 124, 124, 146, 146, 157, 157, 157, 157, 159, 159, 163, 163, 163, 163, 165, 165, 174, 174, 174, 174, 174, 174, 188, 188, 188, 188, 199, 199, 204, 204, 211, 211, 211, 211, 234, 234, 234, 234, 234, 234, 249, 249, 249, 249, 255, 255, 316, 316, 316, 316, 317, 317, 331, 331, 331, 331, 350, 350, 369, 369, 374, 374, 374, 374, 408, 408, 408, 408, 412, 412, 442, 442, 446, 446, 446, 446, 510, 510, 516, 516, 516, 516]}, "dispersion_cm-1": {"(ζ, 0, 0)": {"ζ = 0": [0, 0, 0, 58, 63, 63, 71, 71, 72, 72, 75, 75, 75, 89, 90, 101, 104, 104, 104, 108, 108, 108, 110, 110, "…", 489, 502, 502, 507, 534, 546], "ζ = 1/4*": [18, 19, 32, 48, 53, 57, 61, 73, 74, 75, 79, 82, 86, 88, 91, "…", 502, 502, 505, 536, 546], "ζ = 1/2": [32, 36, 39, 39, 53, 54, 56, 66, 76, 76, 78, 87, 90, 92, 92, "…", 501, 502, 503, 539, 545]}, "(ζ, ζ, 0)": {"ζ = 0": [0, 0, 0, 58, 63, 63, 71, 71, 72, 72, 75, 75, 75, 89, 90, 101, 104, 104, 104, 108, 108, 108, 110, 110, "…", 489, 502, 502, 507, 534, 546], "ζ = 1/3*": [37, 37, 41, 41, 45, 46, 64, 74, 74, 80, 80, 81, 86, 87, 87, 91, 99, 99, 104, 104, 105, 108, 108, "…", 471, 487, 501, 501, 503, 541, 541], "ζ = 1/2": [32, 36, 39, 39, 53, 54, 56, 66, 76, 76, 78, 87, 90, 92, 92, "…", 501, 502, 503, 539, 545]}, "(0, 0, ζ)": {"ζ = 0": [0, 0, 0, 58, 63, 63, 71, 71, 72, 72, 75, 75, 75, 89, 90, 101, 104, 104, 104, 108, 108, 108, 110, 110, 118, "…", 478, 489, 489, 502, 502, 507, 546], "ζ = 1/4": [58, 58, 77, 77, 77, 82, 82, 88, 90, 92, 92, 95, 101, 101, 102, 108, 108, 117, 121, 122, 122, 124, 124, "…", 461, 498, 501, 501, 508, 508, 516], "ζ = 1/2": [94, 94, 94, 94, 99, 99, 103, 103, 103, 103, 105, 105, 112, 112, 112, 112, 116, 116, 116, 116, 116, 116, 123, 123, 123, 123, 125, 125, 146, 146, 157, 157, 157, 157, 159, 159, 163, 163, 163, 163, 165, 165, 174, 174, 174, 174, "…", 412, 412, 442, 442, 446, 446, 446, 446, 510, 510, 516, 516, 516, 516]}}, "density_of_states": {"bin_width_cm-1": 40, "percent_of_modes": [1, 4, 16, 16, 14, 9, 7, 4, 8, 5, 6, 5, 5, 0]}, "mean_frequency_cm-1": 239, "mean_frequency_by_element_cm-1": {"Tb": 134, "O": 433, "Se": 148, "F": 293}, "debye_temperature_of_the_mean_frequency_K": 458, "widest_gap_cm-1": 10, "branch_groups": [{"branches": 90, "range_cm-1": [0, 397], "kinetic_energy_percent": {"Tb": 40, "F": 37, "Se": 20}}, {"branches": 18, "range_cm-1": [407, 546], "kinetic_energy_percent": {"O": 83, "F": 14}}], "zero_point_energy_meV_per_atom": 44.4, "vibrational_free_energy_meV_per_atom": {"50 K": 44, "100 K": 42, "200 K": 27, "298 K": 4, "600 K": -109, "1000 K": -316}, "vibrational_entropy_J_per_K_mol_atoms": {"50 K": 2.2, "100 K": 7.9, "200 K": 18.8, "298 K": 27.1, "600 K": 43.3, "1000 K": 55.8}, "isochoric_heat_capacity_J_per_K_mol_atoms": {"50 K": 5.0, "100 K": 12.0, "200 K": 19.2, "298 K": 21.9, "600 K": 24.1, "1000 K": 24.6}, "isochoric_specific_heat_at_298_K_J_per_g_K": 0.291, "mean_on_site_force_constant_N_per_m": {"Tb": 201, "O": 183, "Se": 111, "F": 103}, "rms_displacement_along_one_axis_at_298_K_Å": {"Tb": 0.068, "O": 0.074, "Se": 0.077, "F": 0.088}, "rms_displacement_along_one_axis_at_0_K_Å": {"Tb": 0.031, "O": 0.052, "Se": 0.04, "F": 0.058}, "rms_displacement_by_axis_at_298_K_Å": {"Tb": {"c": 0.064, "perpendicular to c": 0.069}, "O": {"c": 0.073, "perpendicular to c": 0.074}, "Se": {"c": 0.076, "perpendicular to c": 0.077}, "F": {"c": 0.085, "perpendicular to c": 0.089}}}, "ground_state": {"method": "r²SCAN", "program": "our DFT code", "energy_above_hull_meV_per_atom": 0, "magnetic_order_without_4f_moments": "none"}, "notes_on_the_results": {"notes": ["The optical frequencies at Γ are without the shift of the longitudinal modes, which takes none above the highest.", "The zone's boundary is listed only where a wave doubles the cell. The softest mode there has 73% of its kinetic energy on Tb and 17% on Se, and moves the atoms mostly perpendicular to c."]}, "run_times": {"this_property": ["Our DFT code, r²SCAN single point (36 atoms, 32 k-points): 58 s on 4 vCPUs (Intel Xeon).", "Our DFT code, r²SCAN single point, 133 runs: from 17 s (36 atoms, 32 k-points) to 6.7 min (144 atoms, 8 k-points) on 16 vCPUs, summing to 4.9 h.", "Our DFT code, r²SCAN DFPT permittivity and Born charges with their ground state (36 atoms, 24 k-points, 160-point k-mesh for the field's response in a reduced basis): 11 min on 16 vCPUs (AMD EPYC).", "phonopy, phonon spectrum and thermal properties from given force constants (36 atoms): 7 s on 4 vCPUs (AMD EPYC).", "phonopy, phonon density of states from given force constants (36 atoms): 3 s on 4 vCPUs (AMD EPYC).", "phonopy, phonon dispersion from given force constants (36 atoms): 2 s on 4 vCPUs (AMD EPYC).", "Together these used 81 vCPU-hours."]}}